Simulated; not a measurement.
{"formula": "CdS", "space_group": "F-43m", "property": "the elastic constants, and the bulk, shear and Young's moduli", "method": {"name": "small strains, starting from the crystal as relaxed in BEEF-vdW", "program": "VASP 6.6.1", "run_in": "BEEF-vdW", "as_run": ["VASP strained the relaxed crystal, in BEEF-vdW."], "in_general": "The cell is strained slightly along each independent direction, its atoms are relaxed, and the elastic constants are read from the stresses, in the ground state's own method and magnetic order. The moduli are Hill's means for a dense polycrystal at 0 K. They say how a perfect crystal gives at first, and nothing of when it yields or breaks. Our DFT code, VASP or ABINIT gives the forces and stresses, and our own scripts fit the constants to them. Outside our DFT code they also relax the atoms, and they correct VASP's stress for its cutoff."}, "notes": ["VASP strained the relaxed crystal, in BEEF-vdW."], "values": {"bulk_modulus_in_GPa": 50, "shear_modulus_in_GPa": 16, "Young's_modulus_in_GPa": 44}, "structure": {"cell": {"a": 5.967}, "sites": [["Cd", "4a", 0, 0, 0], ["S", "4c", 0.25, 0.25, 0.25]], "relaxed_in": "BEEF-vdW", "starting_structure": "a measured one from the Crystallography Open Database"}, "notes_on_the_results": {"notes": ["Elastic constants in GPa (atoms relaxed under strains of about 1%): C₁₁ = 62.2, C₁₂ = 43.9, C₄₄ = 23.8.", "A polycrystal, by Hill's mean: bulk modulus 50.0 GPa, shear modulus 16.2 GPa, Young's modulus 43.9 GPa, Poisson's ratio 0.35."]}, "run_times": {"this_calculation": ["The learned potential PET-OMat, finite-difference Hessian to precondition DFT's relaxation, 2 runs (2 atoms): 8 to 9 s each on 4 vCPUs (AMD EPYC).", "VASP, BEEF-vdW relaxation in a fixed cell for the elastic constants, 2 runs (2 atoms, 7×7×7 k-mesh, 2 steps): 29 to 50 s each on 16 vCPUs (AMD EPYC).", "Together these used 22 vCPU-minutes."]}}